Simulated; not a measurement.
{"formula": "SrSc2O4", "space_group": "Pnma", "property": "point defect", "of": {"defect": "O vacancy", "site": ["O", "4c", 0.0745, 0.25, 0.5737]}, "method": {"name": "HSE06 supercell at one k-point, with the atoms held where r²SCAN left them after a search in PBEsol, and corrected for its size", "program": "VASP 6.6.1, with our DFT code for the band gap and the permittivities, and pydefect 0.10.1 for the correction", "known_error": "Seven anion vacancies' levels were 0.5 eV from measured ones on average."}, "notes": ["The remaining notes are on the crystal's structure and ground state.", "The gap in r²SCAN is typically 20 to 30% too narrow, by our tests."], "caution": "Some of these results are doubtful; see the notes after them.", "structure": {"cell": {"a": 9.696, "b": 3.186, "c": 11.295}, "sites": [["Sr", "4c", 0.2447, 0.25, 0.1537], ["Sc", "4c", 0.0697, 0.25, 0.39], ["Sc", "4c", 0.0787, 0.25, 0.8939], ["O", "4c", 0.0745, 0.25, 0.5737], ["O", "4c", 0.2925, 0.25, 0.8403], ["O", "4c", 0.3835, 0.25, 0.5205], ["O", "4c", 0.4782, 0.25, 0.2834]], "relaxed_in": "r²SCAN", "starting_structure": "a calculated one from the Alexandria database"}, "values": {"host_band_gap_eV": 5.15, "stable_charges": [2, 1, 0], "further_charges_may_be_stable": true, "transition_levels": [{"charges": "+2/+1", "above_valence_band_eV": 3.11, "below_conduction_band_eV": 2.04}, {"charges": "+1/0", "above_valence_band_eV": 4.11, "below_conduction_band_eV": 1.05}]}, "ground_state": {"method": "r²SCAN", "program": "our DFT code", "energy_above_hull_meV_per_atom": 0, "magnetic_order": "none"}, "notes_on_the_results": {"notes": ["Charges from +2 to 0 were calculated, in a supercell of 84 atoms whose images lie 9.6 Å apart. There, at one mean-value k-point, away from Γ, VASP relaxed eight defect structures with PBEsol, and then, with r²SCAN, the best at each charge that the defect held. A relaxation stops, often at its first step in the second functional, once it is predicted to gain under 4 meV more in the first or 8 meV in the second, and that gain is counted. One that runs out of steps may have up to 50 meV left. The size correction (after Kumagai and Oba) uses a static permittivity of 16 to 21 by axis. Of three sites it is on the one that is lowest at a charge of +2, by 0.04 and 0.79 eV in PBEsol. Its other charges were started only there, and on another site its levels may differ. Of the four sites that O has, only three were calculated.", "VASP then ran HSE06 on three of the defect's structures and on the perfect cell, with the atoms held. Those are the states that were stable in r²SCAN or might become so, and the hybrid hasn't tested any other charge. The valence-band top is the perfect cell's highest level, moved by r²SCAN's step from its k-point to the true top, and the gap of 5.2 eV is HSE06's by our DFT code.", "As the Fermi level rises through the gap, the defect's charge goes from +2 to +1, then 0. (+2/+1) lies 3.11 eV above the valence-band top and 2.04 eV below the conduction-band bottom. (+1/0) lies 4.11 eV above the valence-band top and 1.05 eV below the conduction-band bottom. No negative state was found to be stable in the gap.", "Counting from the valence-band top, the study from r²SCAN's energies, in the same gap, has (+2/+1) at 3.06 eV; (+1/0) at 4.07 eV.", "At a charge of +2, its 3 nearest Sc (at first 2.08 to 2.16 Å away) move about 0.2 Å outwards. At a charge of +1, with one unpaired electron and 61% of the atoms' spin on three Sc, its 3 nearest Sc (at first 2.08 to 2.16 Å away) move about 0.1 Å outwards. At a charge of 0, its 3 nearest Sc (at first 2.08 to 2.16 Å away) move about 0.05 Å outwards.", "No run was made at a negative charge, since the search stops where PBEsol shows no level of the defect's own for more electrons, so such a state isn't ruled out.", "HSE06 often makes so wide a gap too narrow, by a few tenths of an eV or, in the widest, by over 2 eV, so levels may lie further from one edge or both than is given, and one just inside the true gap may be missed.", "The remaining notes are on the crystal's structure and ground state.", "Only estimates put some other structures of this formula higher, so one may still be lower. They rest partly on a stored DFT result in ABINIT's r²SCAN, shifted by a fit to the scale of our DFT code's r²SCAN, and partly on a structure that a learned potential relaxed, and DFT didn't."]}, "run_times": {"this_property": ["Our DFT code, r²SCAN single point (28 atoms, 24 k-points): 12 s on 4 vCPUs (AMD EPYC).", "Our DFT code, HSE06 single point with band energies (28 atoms, 24 k-points, bands at 1 k-point): 1.9 min on 16 vCPUs (AMD EPYC).", "Our DFT code, r²SCAN single point with band energies (28 atoms, 81 k-points, bands at 4 k-points): 7 s on 16 vCPUs (AMD EPYC).", "Our DFT code, r²SCAN DFPT Γ-point phonons, permittivity and Born charges with their ground state (28 atoms, 24 k-points, further k-points of its own for the field's response): 60 s on 16 vCPUs (AMD EPYC).", "pydefect, finite-size charge corrections, 10 runs: 2 to 3 s each on 4 vCPUs (AMD EPYC), summing to 27 s.", "Its runs, timed or not, include those on the perfect crystal, and the semilocal search for the defect's structures."]}}